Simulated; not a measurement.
{"formula": "Ni3InN", "space_group": "Pm-3m", "property": "surface energy and work function", "of": {"face": "(1 1 0)", "termination": "half a plane of Ni, with NiInN at 1.36 Å beneath it as cut"}, "method": {"name": "r²SCAN on a slab", "program": "dft", "known_error": "In our r²SCAN tests, work functions were 0.2 eV too low on average and up to 0.7 (37 faces of 16 crystals), and five elements' mean surface energies within 21% of measurement; compounds' are untested."}, "notes": ["The slab has no spin, so any moment that Ni would take up at the face is left out.", "The surface stress is rough: in our test on one face of a metal, it went from 0.8 to 1.9 N/m with the mesh and the thickness.", "The cut leaves half of one plane on each side, and a face that ends in a whole plane can have very different values.", "The cut breaks 28.8 Ni–In (2.71 Å), 28.8 Ni–Ni (2.71 Å) and 9.6 Ni–N (1.92 Å) bonds per nm², for the two new faces together.", "The slab is bare and stoichiometric. A learned potential (PET-OMat) chose its cut and starting positions, from which r²SCAN relaxed it. A reconstruction may have been missed, and no other thickness was tried."], "structure": {"cell": {"a": 3.837}, "sites": [["Ni", "3c", 0, 0.5, 0.5], ["In", "1a", 0, 0, 0], ["N", "1b", 0.5, 0.5, 0.5]], "relaxed_in": "r²SCAN", "starting_structure": "a calculated one from the Materials Project", "slab": {"atoms": 60, "thickness_A": 16.3, "surface_cell": {"a": 5.43, "b": 7.67, "gamma": 90.0}}}, "values": {"surface_energy_J_per_m2": 1.57, "work_function_eV": 4.71, "tensile_surface_stress_averaged_over_directions_N_per_m": 2.0, "outer_atoms_move_out_from_slab_middle_A": {"Ni": -0.36}}, "ground_state": {"method": "r²SCAN", "program": "dft", "energy_above_hull_meV_per_atom": 0, "magnetic_order": "none"}, "run_times": {"this_property": ["The learned potential PET-OMat, first guess at the structure, which DFT may not use (5 atoms): 9 s on 4 vCPUs (AMD EPYC).", "The learned potential PET-OMat, screening and relaxations of candidate slabs, 3 runs (at most 112 atoms): from 39 s (1 face) to 2.6 min (7 faces) on 16 vCPUs (AMD EPYC), summing to 4.3 min.", "r²SCAN relaxation in a fixed cell (20 atoms, 100 k-points, cell with vacuum, 5 steps): 47 s on 4 vCPUs (Intel Xeon 6975P-C).", "r²SCAN relaxation in a fixed cell, 3 runs (cell with vacuum, 6 steps): from 23 s (30 atoms, 49 k-points) to 82 s (60 atoms, 35 k-points) on 16 vCPUs (AMD EPYC), summing to 2.8 min.", "r²SCAN single point, 5 runs: from 9 s (5 atoms, 3,825 k-points) to 3.8 min (60 atoms, 60 k-points, cell with vacuum) on 4 vCPUs, summing to 6.2 min.", "r²SCAN single point, 3 runs: from 20 s (10 atoms, 1,920 k-points) to 2.1 min (60 atoms, 80 k-points, cell with vacuum) on 16 vCPUs (AMD EPYC), summing to 2.8 min.", "Together these used 3.1 vCPU-hours.", "These runs were for 4 cuts of its faces together."]}}